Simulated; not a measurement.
{"step": "SiCl3N(C(CH3)(NCH(CH3)2))(CH(CH3)2)* → SiCl2N(C(CH3)(NCH(CH3)2))(CH(CH3)2)* + Cl*", "face": "CoSi₂(111)", "about": "Part of a network of reactions for the thermal atomic layer deposition of CoSi2 on itself. The slab was cut from the crystal at rev-vdW-DF2's lattice (a = 5.349 Å), and is 10.7 Å thick, with its lowest 50% of atoms held and Si outermost. In rev-vdW-DF2 it had the lowest surface energy of 18 endings of 9 low-index faces that aren't polar, each in its smallest cell, at chemical potentials midway between those of the film's equilibria with its two neighbouring solids. In rev-vdW-DF2's tests of this slab with Cl, CO and an adatom, a finer k-mesh than the energies' moved an energy of adsorption by up to 0.02 eV (1.6%), a wider cell (where the site was the same) by 0.01 eV (1.2%), and more held layers by 0.09 eV (7.5%), where the percentages are of those energies' mean size.", "method": "Plane-wave PAW DFT in our DFT code. rev-vdW-DF2 made the structures and vibrations, from starts that learned potentials proposed, and r²SCAN+rVV10, optB88-vdW and RPBE are single points on those structures. optB88-vdW is close kin to rev-vdW-DF2, so their agreement shows little, and RPBE has no dispersion, so it binds large fragments too weakly. A star marks what is adsorbed. Each fragment is alone in its cell on a clean face, where a film that grows is crowded and rough. Energies are electronic, with no zero-point energy unless they say so. The slab is Co48Si96, with its lowest 72 atoms held, in a cell of 1.49 nm² by 30 Å, with a dipole correction. Its k-mesh is 2×2 shifted for structures and 3×3 shifted for energies, which are extrapolated from a Gaussian smearing of 0.2 eV. Each energy had a search for lower electronic states. rev-vdW-DF2's also tested for a magnet, and the other methods have spin only where it found one. Wavenumbers are with the slab held still, so by the reduced mass the stretch of a bond to one of its atoms is too low, by up to about half where that atom is much the lighter. Reactants and products are each at their lowest found, and apart, from runs that aren't among those timed here. For a metal complex that any cycle doses, a whole silane, H2, O2, O3 and N2O, that is only among the forms in which it lands from the gas. Free molecules and solids were relaxed in rev-vdW-DF2 too, in cells and meshes of their own, and each method has one cutoff for them and the slab. Atoms count as bonded within 1.22 times the sum of their covalent radii plus 0.1 Å, and hollows of different stacking aren't told apart.", "search": "The learned potential PET-MAD began 18 scans and 40 guesses with the bonds half made, and refined the lowest, which it also tried at 24 other places. Another learned potential climbed from 32 copies of the lowest tops. DFT tried 4 of the lowest paths, and a lower one may exist. Moves between sites and conformers are taken to be faster than the step. One calculator jumped between all these structures, which is the likely cause of any warning on its trajectory's energy.", "known_errors": ["Against 15 barriers of small molecules on Ru, Rh, Ir and NiAl, derived from measurements (three are those of functionals that match molecular beams, one of them RPBE), the mean absolute error was 0.41 eV (46% of the mean size) in rev-vdW-DF2, 0.50 (55%) in r²SCAN+rVV10, 0.35 (39%) in optB88-vdW and 0.16 (18%) in RPBE. On average rev-vdW-DF2 put the 7 from the gas 0.56 eV (77%) too low, the 5 splittings on the surface 0.29 eV (31%) too low and the 3 recombinations 0.28 eV (22%) too high. In rev-vdW-DF2, 29 differences between them of over 0.2 eV (0.87 on average) were 58% off, and 86% had the right sign. So rev-vdW-DF2 missed our pass mark (0.2 eV and 25%, with differences under 50% off and 85% right in sign). RPBE met it. Trends between faces are barely tested. No measured case had a halogen, a precursor or a large ligand, or was on Mo or a silicide.", "A random 162 steps were searched again on PET-MAD alone, about three times as hard and from another seed. In rev-vdW-DF2 its top was over 0.1 eV lower (about 14% of a typical barrier) in 24, and that much higher in 11. Only 10 of the lower ones were converged saddles that lead to the products, and those were at most 0.5 eV lower.", "As a test of the program alone, VASP made r²SCAN+rVV10 single points on the same structures for 1099 steps of smaller fragments without spin. Its barriers differed from our DFT code's by a mean 0.004 eV (0.6% of their mean size), and by at most 0.03."], "outcome": "The top is a saddle that was converged on DFT's forces, with a negative curvature along its mode. DFT relaxations from its two sides gave the structures before and after it. Those could stop at 0.05 eV/Å, so either may be a shelf and no true minimum.", "in_rev-vdW-DF2": {"apart": {"SiCl3N(C(CH3)(NCH(CH3)2))(CH(CH3)2)*": "no bond to the slab", "SiCl2N(C(CH3)(NCH(CH3)2))(CH(CH3)2)*": "N to 1 Si; Si to 1 Co and 2 Si", "Cl*": "Cl to 1 Co and 1 Si"}, "along_the_path": {"before": {"eV_against_the_top_on_the_structures_mesh": -1.13, "parting_Si28–Cl29_Å": 2.07, "bonded": "no bond to the slab"}, "top": {"eV_against_the_top_on_the_structures_mesh": 0.0, "parting_Si28–Cl29_Å": 2.37, "bonded": "Cl to 1 Co"}, "after": {"eV_against_the_top_on_the_structures_mesh": -1.23, "parting_Si28–Cl29_Å": 3.62, "bonded": "Si to 1 Si; Cl to 1 Co and 1 Si"}}, "at_the_top": {"bonds_to_the_slab_Å": {"Cl29–Co(s)": [2.37]}, "own_bonds_Å": {"C1–C5": 1.5, "C5–N6": 1.28, "N6–C7": 1.46, "C7–C9": 1.53, "C7–C13": 1.53, "C5–N17": 1.42, "N17–C18": 1.51, "C18–C20": 1.53, "C18–C24": 1.53, "N17–Si28": 1.74, "Si28–Cl29": 2.37, "Si28–Cl30": 2.07, "Si28–Cl31": 2.08}, "bader_charge_e": -0.21, "bader_charges_e": {"C1": -0.01, "C5": 1.01, "N6": -1.11, "C7": 0.37, "C9": 0.02, "C13": 0.03, "N17": -1.44, "C18": 0.31, "C20": 0.03, "C24": 0.03, "Si28": 2.52, "Cl29": -0.58, "Cl30": -0.72, "Cl31": -0.71}, "work_function_eV": {"clean": 5.15, "with_it": 4.8}, "d_band_centre_of_the_bonded_atoms_when_clean_eV": -1.25, "largest_move_of_a_slab_atom_Å": 0.22, "wavenumbers_cm-1": "125i 27 34 40 52 63 73 80 90 98 111 119 121 129 142 162 180 192 202 218 228 234 236 243 263 291 312 330 393 414 428 452 480 496 515 533 555 687 801 837 888 898 906 919 927 936 978 1006 1037 1099 1106 1117 1135 1151 1166 1220 1277 1289 1319 1339 1340 1350 1357 1361 1408 1413 1418 1424 1426 1432 1434 1437 1443 1453 1459 1615 2837 2930 2931 2945 2948 2953 2970 2988 2997 2999 3004 3010 3015 3017 3046 3049 3056"}}, "notes": ["SiCl3N(C(CH3)(NCH(CH3)2))(CH(CH3)2)* is taken as it lands from the gas, with no full bond from its Si to the slab. A form with one may be much lower, and may be the one in which it lands on another face.", "Whatever has over nine atoms other than H is in a wider cell than the rest. Each energy is taken against its own cell's clean slab.", "In RPBE the reactant lies above the free molecule at this structure, so that method's rates here mean little."], "run_times": ["a search for a fragment's poses with the learned potential PET-MAD (175 atoms): 1,629 s on 16 vCPUs (AMD EPYC).", "a search for a step's saddles with the learned potential PET-MAD (175 atoms): 3,169 s on 16 vCPUs (AMD EPYC).", "rev-vdW-DF2 search for a saddle and its ends in our DFT code, with the learned potential PET-MAD choosing the steps, 2 runs (175 atoms): 1,232 to 2,046 s each on 16 vCPUs (AMD EPYC, Intel Xeon).", "rev-vdW-DF2 relaxation of a slab in our DFT code (144 atoms): 66 s on 16 vCPUs (AMD EPYC).", "rev-vdW-DF2 single point on a slab in our DFT code, with a search for lower electronic states, 3 runs (144 to 175 atoms): 41 to 930 s each on 16 vCPUs (AMD EPYC, Intel Xeon).", "r²SCAN+rVV10 single point on a slab in our DFT code, with a search for lower electronic states, 2 runs (144 to 175 atoms): 256 to 1,808 s each on 16 vCPUs (AMD EPYC, Intel Xeon).", "optB88-vdW single point on a slab in our DFT code, with a search for lower electronic states, 2 runs (144 to 175 atoms): 76 to 268 s each on 16 vCPUs (AMD EPYC, Intel Xeon).", "RPBE single point on a slab in our DFT code, with a search for lower electronic states, 2 runs (144 to 175 atoms): 65 to 153 s each on 16 vCPUs (AMD EPYC, Intel Xeon).", "searches for saddles and their ends with a learned potential, and not DFT (175 atoms): 29 s on one shared H100.", "rev-vdW-DF2 force constants of an adsorbate by finite differences in our DFT code, 6 runs (175 atoms): 983 to 4,290 s each on 16 vCPUs (AMD EPYC, Intel Xeon)."]}